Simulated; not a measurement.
{"formula": "K2C6O4Br2·2H2O", "space_group": "P2_1/c", "property": "effective masses", "method": {"name": "r²SCAN+rVV10 without spin–orbit coupling or phonons, as the bare bands' conductivity masses, averaged over each edge's carriers at 300 K", "program": "The DFT code and BoltzTraP2 26.3.1"}, "notes": ["A carrier's mass is the harmonic mean over directions.", "The distance to the next band is the least at one k-point, among the states within 0.1 eV of the edge.", "A density-of-states mass gives the effective density of states at 300 K, and can lie under the conductivity mass where a band isn't parabolic.", "Values are capped at 50 mₑ. A heavier mass is only rough, and the interpolation's noise can make it far too light.", "Coordinates of k are in the reciprocal axes of the conventional cell.", "The remaining notes are on the crystal's structure and ground state.", "The gap in r²SCAN+rVV10 is typically 20 to 30% too narrow, by our tests."], "caution": "Some of these results are doubtful; see the notes after them.", "structure": {"cell": {"a": 3.736, "b": 9.325, "c": 14.995, "beta": 99.22}, "sites": [["K", "4e", 0.1256, 0.1682, 0.2947], ["H", "4e", 0.4891, 0.0642, 0.7529], ["H", "4e", 0.3929, 0.1274, 0.6565], ["C", "4e", 0.3722, 0.6442, 0.4965], ["C", "4e", 0.3751, 0.568, 0.5766], ["C", "4e", 0.4888, 0.5884, 0.419], ["O", "4e", 0.2762, 0.6183, 0.6465], ["O", "4e", 0.3376, 0.048, 0.6938], ["O", "4e", 0.4903, 0.6546, 0.3469], ["Br", "4e", 0.2241, 0.6613, 0.9945]], "relaxed_in": "r²SCAN+rVV10", "starting_structure": "a measured one from the Crystallography Open Database"}, "values": {"electron_mass_mₑ": 27, "electron_masses_by_direction_mₑ": {"along a": 9.7, "normal to the ab plane": "over 50", "along b": "over 50"}, "electron_density_of_states_mass_mₑ": 16, "effective_density_of_conduction_states_at_300_K_per_cm3": 1.5e+21, "conduction_bottom_at": "Γ", "distance_to_the_next_conduction_band_eV": 0.0, "hole_mass_mₑ": 3.5, "hole_masses_by_direction_mₑ": {"along b": 1.4, "along a": 7.9, "normal to the ab plane": "over 50"}, "hole_density_of_states_mass_mₑ": 9.5, "effective_density_of_valence_states_at_300_K_per_cm3": 7.4e+20, "valence_top_at": "near k = (0.16, 0.45, −0.52)", "distance_to_the_next_valence_band_eV": 0.0}, "ground_state": {"method": "r²SCAN+rVV10", "program": "dft", "energy_above_hull_meV_per_atom": 252, "magnetic_order": "none"}, "notes_on_the_results": {"notes": ["Electrons, whose edge lies at Γ: 9.71 mₑ along a, 220 normal to the ab plane and 400 along b, with a harmonic mean of 27.2. Their density-of-states mass, with all bands and valleys, is 15.5 mₑ. At the edge's own wavevector, the next band lies 0.02 eV higher. Among the states within 0.1 eV of the edge, that vertical distance falls to zero.", "Holes, whose edge lies at a point near k = (0.16, 0.45, −0.52): 1.38 mₑ along b, 7.90 along a and over 1200 normal to the ab plane, with a harmonic mean of 3.52. Their density-of-states mass, with all bands and valleys, is 9.51 mₑ. At the edge's own wavevector, the next band lies 0.02 eV lower. Among the states within 0.1 eV of the edge, that vertical distance falls to zero.", "The remaining notes are on the crystal's structure and ground state.", "Its volume ends 5% smaller than in the measured structure from which it began."], "on_the_method": {"known_error": "We have no test on bands as narrow as its electrons' and holes', whose masses depend strongly on the functional, and whose real carriers often hop as small polarons."}}, "run_times": {"this_property": ["r²SCAN+rVV10 single point with band energies, 7 runs (40 atoms, 20 k-points): from 10 s (bands at 1 k-point) to 55 s (bands at 320 k-points) on 16 vCPUs (AMD EPYC), summing to 3.4 min.", "BoltzTraP2, band interpolation and Boltzmann transport (40 atoms, 4 bands, 563 irreducible k-points): 16 s on 4 vCPUs (AMD EPYC).", "Together these used 56 vCPU-minutes."]}}